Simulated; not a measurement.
{"formula": "FeSi4P4", "space_group": "P1", "property": "band gap", "method": {"name": "HSE06, without phonons or spin–orbit coupling, but for the values that name the coupling", "program": "dft", "known_error": "In our tests on eight compounds of Cr, Fe, Co or Ni without moments, HSE06's gap was always wider than the measured one, by 0.5 to 2.3 eV, about as much as it lay above plain r²SCAN's."}, "notes": ["If this gap lies between the filled and the empty d levels of Fe, HSE06 may overstate it, since in pyrite it sets such levels over 1 eV farther apart than GW does (Zhang and Jiang, 2021, Front. Chem. 9, 747972).", "Coordinates of k are in the reciprocal axes of the conventional cell."], "structure": {"cell": {"a": 4.873, "b": 5.545, "c": 6.06, "alpha": 85.34, "beta": 68.37, "gamma": 70.38}, "sites": [["Fe", "1a", 0, 0, 0], ["Si", "1a", 0.2385, 0.3382, 0.4311], ["Si", "1a", 0.3459, 0.5999, 0.8853], ["Si", "1a", 0.681, 0.7771, 0.2165], ["Si", "1a", 0.8474, 0.9715, 0.6973], ["P", "1a", 0.1568, 0.0113, 0.3091], ["P", "1a", 0.3296, 0.2194, 0.7687], ["P", "1a", 0.6341, 0.3998, 0.1177], ["P", "1a", 0.7638, 0.6423, 0.5646]], "relaxed_in": "r²SCAN", "starting_structure": "a calculated one from the Materials Project"}, "values": {"band_gap_eV": 1.87, "gap_type": "indirect", "valence_top_at": "zone-boundary point k = (0.5, 0, 0.5)", "conduction_bottom_at": "zone-boundary point k = (0, 0, 0.5)", "least_direct_gap_eV": 2.1, "least_direct_gap_at": "zone-boundary point k = (0, 0, 0.5)", "band_gap_with_spin_orbit_eV": 1.85}, "measured": ["Measured: band gap 1.18 eV (powder, diffuse reflectance).", "Measured: smallest direct gap 1.29 eV (powder, diffuse reflectance)."], "ground_state": {"method": "r²SCAN", "program": "dft", "energy_above_hull_meV_per_atom": 0, "band_gap_eV": 1.29, "magnetic_order": "none"}, "notes_on_the_results": {"notes": ["The gap with spin–orbit coupling is HSE06's, less the 0.02 eV that the coupling takes from the gap in r²SCAN on this structure."]}, "run_times": {"this_property": ["HSE06 single point with band energies (9 atoms, 120 k-points, bands at 8 k-points): 1.7 min on 16 vCPUs (AMD EPYC).", "r²SCAN+SOC single point with band energies (9 atoms, 75 k-points, with a search for the band edges): 2.1 min on 16 vCPUs (Intel Xeon).", "Together these used 61 vCPU-minutes.", "Of these, the runs added for a study of the band edges with spin–orbit coupling used 34 vCPU-minutes."]}}